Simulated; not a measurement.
{"formula": "CaMnCl6", "space_group": "C2", "property": "relaxed structure and formation energy", "method": {"name": "r²SCAN+U+rVV10 (U = 1.7 eV on Mn)", "program": "dft", "known_error": "On oxides and halides with a U in our tests, it missed measured formation enthalpies by 0.03 eV per atom and volumes by 2% on average. Its competing phases and elements may have used any of our builds. Put on one zero, their energies agreed within 0.13 meV per atom in nine of ten, but about one magnetic run in fifty ended in another state."}, "notes": ["A learned potential took the relaxation's first steps, and DFT finished it. No distortion of lower symmetry was looked for, except any that an order of spins or orbitals brings, so the crystal may be unstable against one.", "The hull is built from a list of measured and predicted phases of these elements, in the same method. Most of those were relaxed by a learned potential and then loosely by DFT, which in a few left the potential's cell as it was.", "The energies of the metals with a U, and of O₂, F₂ and Cl₂, each have a shift that is fitted to measured formation enthalpies.", "A label such as Cl1 counts that element's sites, in the structure's order.", "Through its 6 Cl, Ca shares edges with 3 Mn. Through its 6 Cl, Mn shares edges with 3 Ca.", "The formation energy is relative to fcc Ca, Mn's fitted energy and Cl₂'s fitted energy.", "Our list of phases has no other structure of this formula, so none was compared.", "In our tests on five chlorides and bromides, the gap in r²SCAN with a U was up to 1.5 eV too narrow.", "r²SCAN+U+rVV10 can choose the wrong magnetic order, or give one to a crystal that really has none."], "caution": "Some of these results are doubtful; see the notes after them.", "values": {"formation_energy_eV_per_atom": -1.609, "energy_above_hull_meV_per_atom": 42, "band_gap_eV": 1.11, "gap_is_direct": false, "least_direct_gap_eV": 1.26, "density_g_per_cm3": 2.47, "volume_Å3_per_atom": 25.83, "magnetic_order": "ferromagnetic", "kind_of_order_is_decided_in_this_method": false, "net_moment_μB_per_formula_unit": 3.0, "dimensions_of_bonding": 2, "is_polar": true, "nearest_neighbours_Å": {"Mn–Cl": 2.29, "Ca–Cl": 2.7}, "neighbours": {"Ca": "6 Cl (2 at 2.70, 2 at 2.71 and 2 at 2.73 Å) [CaCl₆ octahedron, angles 75 to 99°]", "Mn": "6 Cl (2 at 2.29, 2 at 2.30 and 2 at 2.31 Å) [MnCl₆ octahedron]", "Cl1": "1 Mn at 2.30 Å and 1 Ca at 2.71 Å", "Cl2": "1 Mn at 2.31 Å and 1 Ca at 2.73 Å", "Cl3": "1 Mn at 2.29 Å and 1 Ca at 2.70 Å"}, "shortest_distances_of_other_pairs_Å": {"Ca–Mn": 3.73}, "lowest_mixture_of_other_formulas": [{"formula": "MnCl3", "space_group": "P-1", "share_of_atoms": 0.5, "formation_energy_eV_per_atom": -1.253, "structure_is_by_analogy": true}, {"formula": "CaCl2", "space_group": "Pbca", "share_of_atoms": 0.375, "formation_energy_eV_per_atom": -2.734, "structure_is_by_analogy": true}, {"formula": "Cl2", "share_of_atoms": 0.125}], "energy_above_that_mixture_meV_per_atom": 42}, "structure": {"cell": {"a": 6.483, "b": 11.248, "c": 6.075, "beta": 111.13}, "sites": [["Ca", "2a", 0, 0, 0], ["Mn", "2a", 0, 0.3314, 0], ["Cl", "4c", 0.2242, 0.1899, 0.2448], ["Cl", "4c", 0.2183, 0.4767, 0.2406], ["Cl", "4c", 0.2138, 0.3274, 0.7722]], "relaxed_in": "r²SCAN+U+rVV10 (U = 1.7 eV on Mn)", "before_relaxation": {"source": "a guess, made by putting other elements into another crystal's structure, and relaxing or resizing it with learned potentials", "space_group": "C2", "cell": {"a": 6.659, "b": 11.465, "c": 6.786, "beta": 108.55}, "sites": [["Ca", "2a", 0, 0, 0], ["Mn", "2a", 0, 0.3342, 0], ["Cl", "4c", 0.2051, 0.1935, 0.2069], ["Cl", "4c", 0.2095, 0.4734, 0.2081], ["Cl", "4c", 0.21, 0.3353, 0.7911]]}}, "notes_on_the_results": {"notes": ["The strongest bonds, judged by their lengths, form layers, and the shortest contact between those is Cl–Cl at 3.47 Å.", "The CaCl₂ in the mixture lies 10 meV per atom below a measured form, which is in space group Pnnm (COD 1011280).", "The magnetic order is undecided, since the lowest states are too close to rank with confidence.", "The gap depends on the order: in r²SCAN+U+rVV10 and on the same k-points, another state, with opposed spins and no net moment, has a gap that is 0.20 eV wider.", "Occupations of the d shells' natural orbitals, out of 1 for each spin, with U = 1.7 eV on Mn: Mn, majority 1.00 × 3, 0.64 × 2 and minority 0.32, 0.31, 0.10, 0.09 × 2.", "The band gap is indirect, from Γ to the zone-boundary point k = (0, 1, 0.5). Both edges of the gap belong to the majority spin. The least direct gap within one spin lies at the zone-boundary point k = (0, 1, 0.5). Here k is in the reciprocal axes of the conventional cell."]}, "run_times": {"relaxation_and_ground_state": ["The learned potential PET-OMat, first guess at the structure, which DFT may not use (8 atoms): 10 s on 4 vCPUs (AMD EPYC).", "r²SCAN+U+rVV10 single point, 11 runs (spin-polarised): from 7 s (8 atoms, 36 k-points, light settings) to 36 s (8 atoms, 84 k-points, light settings) on 4 vCPUs, summing to 3.1 min.", "r²SCAN+U+rVV10 single point, 8 runs (spin-polarised, light settings): from 5 s (8 atoms, 96 k-points) to 14 s (16 atoms, 18 k-points) on 16 vCPUs, summing to 76 s.", "r²SCAN+U+rVV10 relaxation, 5 runs (spin-polarised): from 4 s (8 atoms, 48 k-points, 2 steps) to 34 s (32 atoms, 48 k-points, 2 steps) on 16 vCPUs, summing to 93 s.", "r²SCAN+U+rVV10 single point with band energies, 2 runs (8 atoms, 192 k-points, spin-polarised): 15 s (bands at 30 k-points) and 16 s (bands at 112 k-points) on 16 vCPUs (AMD EPYC).", "Together these used 66 vCPU-minutes."]}}